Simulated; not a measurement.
{"formula": "YGa2", "space_group": "P6/mmm", "property": "relaxed structure and ground state", "method": {"name": "r²SCANh", "program": "dft", "in_general": "The crystal is relaxed with density functional theory in a plane-wave PAW code, using r²SCANh, a hybrid of r²SCAN with a tenth of exact exchange, with spin. DFT starts from a learned potential's guess (PET-MAD or PET-OMat) where that lies near the starting structure, and from the starting structure too where the guess goes far. A few collinear magnetic orders are tried wherever a moment survives, and the relaxation keeps the starting symmetry unless such an order lowers it. All this is at 0 K, for perfectly ordered crystals, without zero-point energy, spin–orbit coupling, a Hubbard U or long-range dispersion forces. Here r²SCAN relaxes each crystal first and searches its magnetic orders. r²SCANh then relaxes it again on a coarser k-mesh, and its energy is corrected to the usual mesh by the change that r²SCAN shows between the two. That leaves an error of about 2 meV per atom in an insulator, and up to 20 in a metal. Where both functionals give a crystal no moments and a gap of over 0.15 eV, and r²SCAN shows that the coarser mesh displaces its structure, that is corrected in the same way."}, "notes": ["r²SCANh began from r²SCAN's result, and ran on a coarser k-mesh. Its energy is corrected to the usual mesh by the change that r²SCAN shows between the two, which in a metal leaves it uncertain by 5 to 20 meV per atom."], "structure": {"cell": {"a": 4.168, "c": 4.151}, "sites": [["Y", "1a", 0, 0, 0], ["Ga", "2d", "1/3", "2/3", 0.5]], "relaxed_in": "r²SCANh", "starting_structure": "a measured one from the Crystallography Open Database", "before_relaxation": {"space_group": "P6/mmm", "cell": {"a": 4.217, "c": 4.111}, "sites": [["Y", "1a", 0, 0, 0], ["Ga", "2d", "1/3", "2/3", 0.5]]}}, "values": {"volume_Å3_per_atom": 20.82, "density_g_per_cm3": 6.07, "formation_energy_eV_per_atom": -0.789, "band_gap_eV": 0.0, "magnetic_order": "none"}, "measured": ["Measured at an unlisted temperature: a = 4.217 Å and c = 4.111 Å (Yatsenko et al., Journal of the Less-Common Metals 64, 185, 1979; COD 1523117). The relaxed volume is 1.4% smaller."], "notes_on_the_results": {"notes": ["Relaxed YGa₂: space group P6/mmm, 3 atoms in the primitive cell, 20.82 Å³ per atom, 6.07 g/cm³", "Neighbours: Y has 12 Ga at 3.18 Å. Ga has 3 Ga at 2.41 Å and 6 Y at 3.18 Å.", "Formation energy: −0.789 eV per atom, from hcp Y (space group P6_3/mmc, ferromagnetic in the lowest state that our search found in r²SCANh, unlike the real metal; the moments lower it by about 75 meV per atom) and α-Ga (space group Cmce).", "Magnetism: no moments. No lower state with moments came from a search in r²SCAN.", "r²SCAN had relaxed the crystal to 20.82 Å³ per atom.", "Band gap (r²SCANh): none, so it is a metal."]}, "run_times": {"this_calculation": ["r²SCAN single point, 6 runs (3 atoms): from 3 s (9×9×9 k-mesh, light settings) to 9 s (16×16×16 k-mesh) on 4 vCPUs, summing to 31 s.", "r²SCAN relaxation, 2 runs (3 atoms, 5 steps): 11 s (16×16×16 k-mesh) and 12 s (9×9×9 k-mesh) on 4 vCPUs.", "r²SCANh relaxation (3 atoms, 8×8×8 k-mesh, 4 steps): 3.8 min on 16 vCPUs (Intel Xeon).", "Together these used 64 vCPU-minutes."]}}